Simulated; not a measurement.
{"material": "amorphous Si₈₆Mg₁₄ oxide", "family": "silicate glasses and oxynitrides", "design": {"base": "Si", "second": "Mg", "second_percent": 14, "third": null, "third_percent": 0, "fourth": null, "fourth_percent": 0, "nitrogen": 0}, "nominal_atomic_percent": {"Mg": 4.9, "O": 65.03, "Si": 30.07}, "method": "One cell of this glass, which learned potentials quenched from the melt and DFT then relaxed. One cell's values scatter about the glass's. Springs kept the hot anions from pairing. So fast a quench leaves more disorder than a real glass has, and the composition may really crystallise or unmix. VASP then calculated the cells in r²SCAN+rVV10 at one k-point, without spin. A cell counts as relaxed if no force is over 0.15 eV/Å. A learned potential proposes how the ions follow a strain or a field, and directions in which it slides are pinned. That can leave one cell's modulus a fifth too high. The moduli are Voigt's averages, an upper bound. Neighbours are counted within 1.32 times the cation's usual distance to its three nearest anions, and their means are over the cations. The mean bond length averages each kind of bond's median. The formation energy is from the elements' crystals and molecules, whose runs had their own cutoff and k-meshes, with no correction. The electrons' responses are plain r²SCAN's. The spectrum is of independent electrons on a finer mesh, with the empty bands raised by HSE06's shift. Tauc's line is fitted where α is 30,000 to 200,000 per cm, and no gap is given where it ends well below the cells' lowest transitions. The index is at 633 nm, from ε∞ in a finite field, with that spectrum's dispersion.", "check_against_measurements": {"summary": "Against measurements on dense films and bulk glasses of oxides and oxynitrides, this method's mean error, and its root-mean-square error in a change, were: density 1% low and 5% (45 cases); Young's modulus 18% low and 21% (29 cases); index 1% high and 3% (34 cases); dielectric constant κ 3% low and 37% (76 cases); Tauc gap 13% low and 23% (31 cases, and 1 with no value). Over amorphous materials of all sorts, they were 1% high and 2% for 50 bond lengths, and 1% high and 13% for 53 coordination numbers. No formation energy or thermal conductivity was compared.", "properties": {"density": {"bar": "met", "least_change_taken_as_resolved": "12%"}, "Young's modulus": {"bar": "missed, with an error in a change of 21% (23% among films), against a bar of 11% and 64% for predicting no change", "least_change_taken_as_resolved": "26%"}, "refractive index": {"bar": "missed, with an error in a change of 4.1% among films, against a bar of 3.5% and 19% for predicting no change", "least_change_taken_as_resolved": "7%"}, "dielectric constant κ": {"bar": "missed, with an error in a change of 37% (45% among films), against a bar of 15% and 90% for predicting no change", "least_change_taken_as_resolved": "45%"}, "Tauc gap": {"bar": "missed, with an error in a change of 23%, against a bar of 9% and 39% for predicting no change", "least_change_taken_as_resolved": "26%"}, "mean bond length": {"bar": "missed, with an error in a change of 2.7% among films, against a bar of 2% and 22% for predicting no change", "least_change_taken_as_resolved": "4%"}, "mean coordination number": {"bar": "missed, with an error in a change of 13% (15% among films), against a bar of 10% and 69% for predicting no change", "least_change_taken_as_resolved": "17%"}}}, "atoms_in_the_cell": {"Mg": 5, "O": 65, "Si": 30}, "density_g_per_cm3": 2.357, "youngs_modulus_gpa": 73.869, "mean_coordination": 4.086, "mean_bond_length_angstrom": 1.681, "formation_energy_ev_per_atom": -2.967, "bulk_modulus_gpa": 33.737, "shear_modulus_gpa": 32.539, "failures": [], "structure_from_the_learned_potential": {"cubic_cell_side_angstrom": 11.241, "positions_angstrom": {"Mg": [[7.495, 7.805, 7.315], [7.884, 4.242, 0.764], [0.185, 5.822, 5.295], [6.874, 1.649, 1.317], [6.763, 2.394, 9.367]], "O": [[7.142, 0.902, 7.738], [3.84, 0.188, 10.696], [11.092, 3.385, 7.385], [4.538, 0.963, 3.962], [10.266, 7.655, 0.9], [7.479, 1.144, 10.755], [4.091, 8.269, 4.634], [6.528, 7.257, 4.303], [3.185, 1.012, 1.777], [3.455, 6.676, 0.292], [4.901, 2.551, 9.142], [9.885, 11.145, 10.649], [0.677, 4.549, 9.452], [8.455, 2.734, 1.907], [2.294, 2.799, 8.409], [7.269, 6.37, 8.525], [1.489, 5.25, 1.53], [3.988, 4.935, 2.115], [9.941, 4.666, 5.409], [10.566, 8.893, 3.167], [9.986, 0.972, 3.102], [1.887, 5.094, 4.968], [7.652, 4.053, 9.99], [0.134, 6.422, 7.427], [8.407, 0.612, 5.274], [3.483, 4.683, 9.851], [5.614, 3.344, 3.509], [1.658, 7.057, 9.423], [3.558, 5.314, 7.05], [8.533, 7.227, 2.76], [6.579, 5.569, 2.266], [6.012, 3.38, 1.035], [5.735, 11.129, 1.821], [2.777, 2.518, 10.912], [2.905, 7.893, 7.247], [6.857, 9.558, 6.872], [5.239, 10.537, 8.694], [5.237, 9.342, 11.044], [4.423, 6.98, 9.054], [10.912, 3.548, 2.752], [1.255, 0.332, 11.231], [1.724, 9.359, 4.125], [3.738, 9.856, 2.658], [0.028, 7.997, 5.519], [4.481, 5.644, 4.681], [7.745, 10.058, 0.636], [10.148, 5.077, 0.834], [0.012, 1.898, 9.489], [3.784, 3.197, 5.363], [10.793, 10.627, 5.07], [2.951, 9.373, 9.46], [5.79, 5.71, 10.732], [10.607, 2.021, 5.353], [6.26, 8.325, 1.95], [8.15, 6.261, 11.126], [9.336, 8.242, 7.304], [10.357, 6.575, 9.763], [10.913, 6.24, 3.087], [6.184, 2.046, 5.657], [2.687, 7.343, 2.637], [0.657, 8.974, 7.963], [10.687, 1.998, 0.769], [7.808, 10.192, 9.276], [8.528, 2.817, 6.727], [5.38, 7.167, 6.616]], "Si": [[7.189, 5.606, 9.868], [3.325, 4.767, 5.499], [9.748, 6.436, 11.213], [3.035, 8.667, 3.497], [2.711, 1.021, 0.217], [9.94, 0.725, 4.712], [8.268, 10.976, 10.6], [4.062, 6.779, 7.513], [2.063, 8.388, 8.551], [10.017, 3.308, 6.182], [6.948, 7.091, 2.756], [4.985, 2.391, 4.653], [6.75, 10.54, 8.069], [6.223, 9.668, 1.039], [4.267, 5.98, 10.317], [9.984, 2.311, 2.176], [0.449, 6.061, 9.004], [5.106, 7.086, 5.017], [2.9, 6.048, 1.668], [7.579, 1.579, 6.299], [0.007, 4.961, 2.074], [4.314, 10.119, 9.926], [10.844, 8.007, 7.143], [3.484, 3.095, 9.522], [0.729, 3.104, 8.676], [4.251, 0.139, 2.607], [10.071, 7.542, 2.501], [0.167, 9.267, 4.493], [5.468, 4.309, 2.219], [11.071, 1.002, 10.816]]}}, "structure_relaxed_by_dft": {"cubic_cell_side_angstrom": 11.219, "positions_angstrom": {"Mg": [[7.454, 7.772, 7.268], [7.88, 4.231, 0.771], [0.173, 5.828, 5.28], [6.864, 1.641, 1.309], [6.762, 2.388, 9.357]], "O": [[7.13, 0.894, 7.731], [3.842, 0.191, 10.681], [11.059, 3.408, 7.38], [4.541, 0.947, 3.964], [10.264, 7.653, 0.892], [7.472, 1.121, 10.734], [4.11, 8.268, 4.613], [6.536, 7.22, 4.31], [3.196, 1.037, 1.779], [3.45, 6.673, 0.292], [4.905, 2.557, 9.113], [9.878, 11.099, 10.616], [0.683, 4.532, 9.453], [8.43, 2.727, 1.925], [2.291, 2.795, 8.379], [7.247, 6.341, 8.489], [1.484, 5.239, 1.516], [3.979, 4.921, 2.106], [9.893, 4.685, 5.394], [10.55, 8.893, 3.169], [9.978, 0.965, 3.104], [1.867, 5.08, 4.946], [7.657, 4.043, 9.981], [0.14, 6.403, 7.411], [8.398, 0.613, 5.277], [3.473, 4.688, 9.813], [5.603, 3.327, 3.492], [1.658, 7.041, 9.408], [3.539, 5.306, 7.035], [8.525, 7.217, 2.745], [6.575, 5.549, 2.258], [6.004, 3.365, 1.014], [5.729, 11.099, 1.809], [2.778, 2.523, 10.881], [2.887, 7.887, 7.225], [6.832, 9.537, 6.833], [5.23, 10.51, 8.678], [5.221, 9.308, 11.024], [4.407, 6.987, 9.037], [10.896, 3.537, 2.754], [1.257, 0.337, 0.011], [1.732, 9.347, 4.135], [3.717, 9.84, 2.628], [0.028, 7.982, 5.513], [4.46, 5.64, 4.669], [7.739, 10.007, 0.633], [10.113, 5.076, 0.846], [0.015, 1.883, 9.463], [3.774, 3.19, 5.351], [10.788, 10.619, 5.088], [2.933, 9.364, 9.444], [5.78, 5.697, 10.708], [10.585, 2.039, 5.353], [6.232, 8.297, 1.961], [8.125, 6.268, 11.104], [9.297, 8.198, 7.278], [10.335, 6.551, 9.743], [10.902, 6.239, 3.088], [6.177, 2.05, 5.65], [2.678, 7.326, 2.64], [0.632, 8.957, 7.96], [10.641, 1.994, 0.757], [7.793, 10.145, 9.25], [8.507, 2.819, 6.73], [5.37, 7.155, 6.609]], "Si": [[7.18, 5.593, 9.845], [3.306, 4.759, 5.483], [9.723, 6.436, 11.192], [3.035, 8.655, 3.49], [2.714, 1.03, 0.222], [9.932, 0.733, 4.716], [8.26, 10.928, 10.576], [4.045, 6.773, 7.497], [2.047, 8.378, 8.537], [9.986, 3.328, 6.175], [6.943, 7.069, 2.756], [4.977, 2.384, 4.642], [6.736, 10.506, 8.045], [6.211, 9.632, 1.039], [4.259, 5.979, 10.294], [9.963, 2.304, 2.178], [0.451, 6.04, 8.99], [5.104, 7.073, 5.008], [2.894, 6.038, 1.665], [7.564, 1.578, 6.298], [0.007, 4.953, 2.078], [4.304, 10.095, 9.909], [10.81, 7.984, 7.133], [3.482, 3.098, 9.489], [0.726, 3.097, 8.659], [4.25, 0.138, 2.6], [10.062, 7.541, 2.495], [0.175, 9.259, 4.496], [5.46, 4.293, 2.201], [11.05, 0.992, 10.795]]}}, "run_times": ["melt and quench on the learned potential PET-MAD-S 1.6, 6 runs (100 atoms): 2,757 to 3,868 s each on 4 vCPUs (Intel Xeon).", "r²SCAN+rVV10 relaxation in VASP, 6 runs (100 atoms): 273 to 364 s each on 16 vCPUs (AMD EPYC, Intel Xeon).", "r²SCAN response to a field in VASP, 4 runs (100 atoms): 958 to 1,609 s each on 16 vCPUs (AMD EPYC, Intel Xeon).", "r²SCAN response to a field in VASP (again, by damped steps, as the Born charges had missed their sum rule), 3 runs (100 atoms): 1,329 to 2,135 s each on 16 vCPUs (AMD EPYC).", "r²SCAN+rVV10 force constants in VASP, 4 runs (100 atoms): 451 to 747 s each on 16 vCPUs (AMD EPYC, Intel Xeon).", "r²SCAN+rVV10 elastic constants in VASP, 6 runs (100 atoms): 650 to 953 s each on 16 vCPUs (AMD EPYC, Intel Xeon).", "HSE06 levels in VASP, 4 runs (100 atoms): 122 to 197 s each on 16 vCPUs (AMD EPYC, Intel Xeon).", "r²SCAN optical spectrum in VASP, 4 runs (100 atoms): 423 to 802 s each on 16 vCPUs (AMD EPYC, Intel Xeon)."]}